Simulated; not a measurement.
{"formula": "CuHg2AlSe4", "space_group": "I-4", "property": "dielectric response", "method": {"name": "r²SCAN perturbation theory for the field, and r²SCAN+rVV10 finite displacements for the vibrations, at 0 K", "program": "dft", "known_error": "In our tests against measurements, in r²SCAN, electronic permittivities were typically 5% off (81 crystals)."}, "notes": ["The remaining notes are on the crystal's structure and ground state.", "The ground state's two gaps alone don't show whether spin–orbit coupling has inverted the bands.", "r²SCAN+rVV10 puts Cu's and Ag's filled d levels too high, so such a compound's gap is typically 0.6 to 1.1 eV too narrow, and can close."], "caution": "Some of these results are doubtful; see the notes after them.", "structure": {"cell": {"a": 5.885, "c": 11.475}, "sites": [["Cu", "2a", 0, 0, 0], ["Hg", "2b", 0, 0, 0.5], ["Hg", "2c", 0, 0.5, 0.25], ["Al", "2d", 0, 0.5, 0.75], ["Se", "8g", 0.21, 0.2506, 0.8758]], "relaxed_in": "r²SCAN+rVV10", "starting_structure": "a calculated one from the Alexandria database"}, "values": {"static_permittivity": null, "electronic_permittivity": null, "ionic_permittivity": null, "refractive_index": null, "principal_refractive_indices": null, "birefringence": null, "reflectance_below_the_gap": null, "electronic_polarisability_Å3_per_formula_unit": null, "static_permittivity_tensor": null, "electronic_permittivity_tensor": null, "born_charges_e": null, "infrared_active_frequencies_cm-1": null, "permittivity_that_each_adds": null, "other_optical_frequencies_cm-1": null, "highest_polar_longitudinal_frequency_cm-1": null}, "ground_state": {"method": "r²SCAN+rVV10", "program": "dft", "energy_above_hull_meV_per_atom": 7, "magnetic_order": "none"}, "notes_on_the_results": {"notes": ["The numbers that follow are only as calculated, and are too unsure to count as results. In r²SCAN+rVV10 the least direct gap is only 0.15 eV, which is too small for us to rely on the response to a field. The response to a field didn't converge with the k-points. The DFT code puts the error of ε∞ at 11.", "Electronic permittivity ε∞, with the ions held: 11.21 in the plane of a and b and 10.46 along c, with a mean of 10.96. Well below the gap and above the vibrations, the mean gives a refractive index of 3.310, and the birefringence is 0.114, with the lower index for a field along c.", "Born charges in e, as means over directions: Cu +1.11, Hg1 +2.83, Hg2 +2.82, Al +2.42, Se −2.30 (principal values −2.97, −2.38 and −1.53).", "Static permittivity, with the ions free and the cell held: 17.3 in the plane of a and b and 20.4 along c, with a mean of 18.3. Of the 7.34 that the ions add to the mean permittivity, 1.59 comes from the vibration at 126 cm⁻¹ (kinetic energy 43% Se, 28% Hg and 25% Cu), 1.50 from that at 38 cm⁻¹ (56% Hg, 23% Se and 20% Cu) and 1.05 from that at 71 cm⁻¹ (36% Se, 30% Cu and 27% Hg). The lowest vibration that adds 0.1 or more is at 27 cm⁻¹ (77% Hg and 18% Se), and adds 0.40. The polar vibrations' mean frequency, weighted by what each adds and taken over inverse squares, is 56 cm⁻¹.", "Optical vibrations at Γ, without the longitudinal shift, in cm⁻¹: 27* (×2), 38*, 45*, 71* (×2), 126* (×2), 133*, 165* (×2), 165, 168*, 170, 188* (×2), 200*, 202, 337* (×2), 357*. Those marked * are infrared-active. The lowest optical vibration's kinetic energy is 77% Hg and 18% Se, and the highest one's 82% Al and 17% Se. With the field that a long polar wave brings, the highest frequency in any direction is 367 cm⁻¹.", "Spin–orbit coupling may invert the bands, and these values, which leave it out, could then be far off."]}, "run_times": {"this_property": ["r²SCAN+rVV10 finite-difference Γ-point phonons with their ground state (8 atoms, 200 k-points): 5.5 min on 16 vCPUs (AMD EPYC).", "r²SCAN DFPT permittivity and Born charges with their ground state (8 atoms, 200 k-points, 800-point k-mesh for the field's response in a reduced basis): 6.7 min on 16 vCPUs (AMD EPYC).", "r²SCAN DFPT permittivity and Born charges with their ground state (8 atoms, 800 k-points, 2,560-point k-mesh for the field's response in a reduced basis): 9.2 min on 32 vCPUs (AMD EPYC).", "Together these used 8.2 vCPU-hours."]}}